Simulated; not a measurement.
{"formula": "Sr7GeN6", "space_group": "Pbcn", "property": "point defect", "of": {"defect": "N vacancy", "site": ["N", "8d", 0.0448, 0.4043, 0.3559]}, "method": {"name": "DD-RSH-CAM supercell at one k-point, with the atoms held where r²SCAN left them after a search in PBEsol, and corrected for its size", "program": "VASP 6.6.1, with our DFT code for the band gap and the permittivities, and pydefect 0.10.1 for the correction", "known_error": "Seven anion vacancies' levels were 0.2 eV from measured ones on average."}, "notes": ["A shallow level's depth isn't the hybrid's own, since the model takes its mass and permittivity from the study in r²SCAN.", "The remaining notes are on the crystal's structure and ground state.", "The gap in r²SCAN is typically 20 to 30% too narrow, by our tests."], "caution": "Some of these results are doubtful; see the notes after them.", "structure": {"cell": {"a": 11.555, "b": 6.565, "c": 13.832}, "sites": [["Sr", "4c", 0, 0.0624, 0.25], ["Sr", "8d", 0.0383, 0.2367, 0.5211], ["Sr", "8d", 0.205, 0.3914, 0.1228], ["Sr", "8d", 0.2253, 0.3555, 0.8741], ["Ge", "4c", 0, 0.5725, 0.25], ["N", "8d", 0.0448, 0.4043, 0.3559], ["N", "8d", 0.1264, 0.2572, 0.7091], ["N", "8d", 0.1661, 0.0945, 0.9975]], "relaxed_in": "r²SCAN", "starting_structure": "a measured one from the Crystallography Open Database"}, "values": {"host_band_gap_eV": 2.51, "stable_charges": [3, 2, 1, 0], "further_charges_may_be_stable": true, "transition_levels": [{"charges": "+3/+2", "above_valence_band_eV": 0.81, "below_conduction_band_eV": 1.7}, {"charges": "+2/+1", "above_valence_band_eV": 1.2, "below_conduction_band_eV": 1.31}, {"charges": "+1/0", "above_valence_band_eV": 2.5, "below_conduction_band_eV": 0.01, "kind": "shallow donor"}]}, "ground_state": {"method": "r²SCAN", "program": "our DFT code", "energy_above_hull_meV_per_atom": 0, "magnetic_order": "none"}, "notes_on_the_results": {"notes": ["Charges from +3 to +1 were calculated, in a supercell of 112 atoms whose images lie 13.1 Å apart. There, at one mean-value k-point, away from Γ, VASP relaxed seven defect structures with PBEsol, and then, with r²SCAN, the best at each charge that the defect held. A relaxation stops, often at its first step in the second functional, once it is predicted to gain under 4 meV more in the first or 8 meV in the second, and that gain is counted. One that runs out of steps may have up to 50 meV left. The size correction (after Kumagai and Oba) uses a static permittivity of 17 to 20 by axis. Of three sites it is on the one that is lowest at a charge of +3, by 0.07 and 0.27 eV in PBEsol. Its other charges were started only there, and on another site its levels may differ.", "VASP then ran DD-RSH-CAM on three of the defect's structures and on the perfect cell, with the atoms held. Those are the states that were stable in r²SCAN or might become so, and the hybrid hasn't tested any other charge. The valence-band top is the perfect cell's highest level, moved by r²SCAN's step from its k-point to the true top, and the gap of 2.5 eV is DD-RSH-CAM's by our DFT code. DD-RSH-CAM's share of exact exchange falls from 100% at short range to 17% at long range, which is the inverse of the crystal's electronic permittivity, and is half way between at 0.4 Å.", "As the Fermi level rises through the gap, the defect's charge goes from +3 to +2, then +1, then 0. (+3/+2) lies 0.81 eV above the valence-band top and 1.70 eV below the conduction-band bottom. (+2/+1) lies 1.20 eV above the valence-band top and 1.31 eV below the conduction-band bottom. (+1/0) is shallow: no supercell had that charge, and a hydrogen-like model with a calculated band mass of 0.31 free-electron masses binds it by roughly 0.012 eV. No negative state was found to be stable in the gap.", "Counting from the valence-band top, the study from r²SCAN's energies, in HSE06's gap of 2.2 eV, has (+3/+2) at 0.53 eV; (+2/+1) at 0.89 eV; (+1/0) shallow, about 0.012 eV from the conduction-band bottom by a hydrogen-like model. That puts (+3/+2) 1.63 eV and (+2/+1) 1.26 eV below HSE06's conduction-band bottom.", "At a charge of +3, its nearest Ge (at first 1.91 Å away) moves about 0.25 Å outwards. At a charge of +2, with one unpaired electron and 59% of the atoms' spin on three N, its nearest Ge (at first 1.91 Å away) moves about 0.1 Å outwards. At a charge of +1, its nearest Ge (at first 1.91 Å away) moves about 0.1 Å inwards.", "At a charge of +1, DD-RSH-CAM leaves a force of 0.8 eV/Å, net of any in the perfect cell, on an atom, so that state might gain up to some tenths of an eV by relaxing.", "No run was made at a charge of 0, so a deeper state there isn't ruled out. No run was made at a negative charge, since the search stops where PBEsol shows no level of the defect's own for more electrons, so such a state isn't ruled out. No search was made for a distortion that traps its electron on the host's atoms, and one so light is taken to stay free."]}, "run_times": {"this_property": ["Our DFT code, r²SCAN DFPT permittivity and Born charges with their ground state (56 atoms, 16 k-points, further k-points of its own for the field's response): 2.4 min on 16 vCPUs (AMD EPYC).", "Our DFT code, RPA@r²SCAN dielectric matrix at one q-point with its ground state (56 atoms, 2 k-points, 4,378 empty bands, 100 eV screening cutoff): 16 min on 16 vCPUs (AMD EPYC).", "Our DFT code, DD-RSH-CAM single point (56 atoms, 6 k-points): 4.8 min on 32 vCPUs (AMD EPYC).", "Our DFT code, DD-RSH-CAM's screened stand-in single point with band energies (56 atoms, 6 k-points, bands at 1 k-point): 5.7 min on 32 vCPUs (AMD EPYC).", "Our DFT code, r²SCAN single point (56 atoms, 8 k-points): 30 s on 4 vCPUs (AMD EPYC).", "Our DFT code, HSE06 single point with band energies (56 atoms, 6 k-points, bands at 1 k-point): 3.9 min on 32 vCPUs (AMD EPYC).", "Our DFT code, r²SCAN single point with band energies (56 atoms, 45 k-points, bands at 4 k-points): 21 s on 16 vCPUs (AMD EPYC).", "Our DFT code, r²SCAN DFPT Γ-point phonons, permittivity and Born charges with their ground state (56 atoms, 16 k-points, further k-points of its own for the field's response): 6.5 min on 16 vCPUs (AMD EPYC).", "pydefect, finite-size charge corrections, 13 runs: 2 to 4 s each on 4 vCPUs, summing to 35 s.", "Its runs, timed or not, include those on the perfect crystal, and the semilocal search for the defect's structures."]}}